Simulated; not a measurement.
{"formula": "SrSnO3", "space_group": "I4/mcm", "property": "lattice thermal conductivity", "of": {"temperature_K": 300}, "method": {"name": "harmonic phonons by finite displacements in r²SCAN", "program": "Our DFT code for the forces and phonopy 4.13 for the interpolation, with our own scripts for the force constants and sums", "known_error": "In our tests of r²SCAN, 11 of 136 crystals with a measured structure had an imaginary mode, and in 7 crystals whose lowest mode was at 20i to 73i cm⁻¹, VASP's lay within 9 cm⁻¹ of it."}, "notes": ["The values leave out spin–orbit coupling.", "The remaining notes are on the crystal's structure and ground state.", "A real form can lie above another if it is made at high pressure or temperature. DFT can also misrank two forms, as r²SCAN puts rutile above anatase, and hcp Co above bcc.", "The gap in r²SCAN is typically 20 to 30% too narrow, by our tests."], "caution": "Some of these results are doubtful; see the notes after them.", "values": {"conductivity_W_per_m_K": null}, "structure": {"cell": {"a": 5.675, "c": 8.225}, "sites": [["Sr", "4b", 0, 0.5, 0.25], ["Sn", "4c", 0, 0, 0], ["O", "4a", 0, 0, 0.25], ["O", "8h", 0.1979, 0.6979, 0]], "relaxed_in": "r²SCAN", "starting_structure": "a calculated one from the Materials Project"}, "ground_state": {"method": "r²SCAN", "program": "our DFT code", "energy_above_hull_meV_per_atom": 7, "magnetic_order": "none"}, "notes_on_the_results": {"notes": ["No conductivity was calculated, since the Boltzmann equation needs every phonon to be real.", "There are imaginary modes at 2 of the 4 wavevectors that were calculated. The lowest calculated mode is 73i cm⁻¹ at Γ. It has 90% of its kinetic energy on O and 10% on Sr. O moves furthest. So the crystal would distort at 0 K, unless zero-point motion prevents it. Heat can make such a structure stable, which harmonic phonons can't show.", "The remaining notes are on the crystal's structure and ground state.", "The crystal lies 7 meV per atom above another structure of this formula, a measured one (COD 9014162) in space group Pnma."]}, "run_times": {"this_property": ["Our DFT code, r²SCAN single point, 9 runs (10 atoms, 128 k-points): 9 to 16 s each on 4 vCPUs (AMD EPYC), summing to 2.2 min.", "Our DFT code, r²SCAN single point, 17 runs (20 atoms, 64 k-points): 7 to 13 s each on 16 vCPUs (AMD EPYC), summing to 3.0 min.", "Our DFT code, r²SCAN DFPT permittivity and Born charges with their ground state (10 atoms, 5×5×5 k-mesh, 5×5×5 k-mesh for the density and further k-points of its own for the field's response): 8 s on 16 vCPUs (AMD EPYC).", "phonopy, phonon spectrum and thermal properties from given force constants (10 atoms): 3 s on 4 vCPUs (Intel Xeon).", "phonopy, phonon density of states from given force constants (10 atoms): 2 s on 4 vCPUs (Intel Xeon).", "Together these used 59 vCPU-minutes."]}}